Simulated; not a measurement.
{"formula": "CaTiF6", "space_group": "C2/m", "property": "electric field gradients and quadrupole couplings", "method": {"name": "r²SCAN", "program": "dft", "known_error": "In our tests on 74 crystals, 83 quadrupole couplings of various elements lay typically 10% from the measured ones, and within 25% four times in five, though small ones can be far off."}, "notes": ["The gradients are for atoms at rest. Vzz is the tensor's principal value of largest size. A coupling is the size of eQVzz/h, for the isotope's tabulated quadrupole moment Q (Stone, IAEA, INDC(NDS)-0833, 2021). A site's number counts its element's sites in the structure's order.", "The remaining notes are on the crystal's structure and ground state.", "The gap of a halide in r²SCAN is typically 25 to 35% too narrow, by our tests."], "caution": "Some of these results are doubtful; see the notes after them.", "structure": {"cell": {"a": 9.94, "b": 5.829, "c": 5.74, "beta": 125.23}, "sites": [["Ca", "2a", 0, 0, 0], ["Ti", "2d", 0, 0.5, 0.5], ["F", "4i", 0.2739, 0, 0.3363], ["F", "8j", 0.0311, 0.2731, 0.7572]], "relaxed_in": "r²SCAN", "starting_structure": "a calculated one from the Alexandria database"}, "values": {"sites": {"Ca": {"Vzz_1e21_V_per_m2": 0.029, "asymmetry": 0.97, "isotope": "43Ca", "quadrupole_coupling_size_MHz": 0.029, "highest_NQR_line_MHz": 0.006}, "Ti": {"Vzz_1e21_V_per_m2": -0.022, "asymmetry": 0.59, "Vzz_axis": "along b", "isotope": "49Ti", "quadrupole_coupling_size_MHz": 0.13, "highest_NQR_line_MHz": 0.027}, "F1": {"Vzz_1e21_V_per_m2": 6.03, "asymmetry": 0.04}, "F2": {"Vzz_1e21_V_per_m2": 6.12, "asymmetry": 0.02}}}, "ground_state": {"method": "r²SCAN", "program": "dft", "energy_above_hull_meV_per_atom": 0, "magnetic_order": "none"}, "notes_on_the_results": {"notes": ["Where the asymmetry is near 1, Vzz's sign and axis say little."]}, "run_times": {"this_property": ["r²SCAN single point with electric field gradients (8 atoms, 300 k-points): 9 s on 4 vCPUs (AMD EPYC)."]}}